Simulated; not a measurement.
{"formula": "CsPu2Cl6", "space_group": "C2/m", "property": "refractive index and optical absorption", "method": {"name": "r²SCAN+rVV10 by independent particles, moved to HSE06's gap, without excitons, local fields, phonons or spin–orbit coupling", "program": "dft"}, "notes": ["Coordinates of k are in the reciprocal axes of the conventional cell.", "The remaining notes are on the crystal's structure and ground state.", "A partly filled 5f shell has several states in r²SCAN, and a calculation can end in one that is up to 0.1 eV per atom above the lowest, with another gap and another ranking of the magnetic orders. An order of the 5f electrons can distort a crystal far more here than it really does: in our tests it strained a cubic one by 3.5%. In our tests, r²SCAN put plutonium's dihalides, Pu₂Cl₅ and Pu₂Br₅ 50 to 150 meV per atom below mixtures of the metal and the trihalide. That is doubtful, since a study of the phase diagram of Pu and PuCl₃ found no lower chloride (Los Alamos report LADC-5728).", "r²SCAN puts the filled 5f levels of plutonium too high and the empty ones too low, so the real gap may be much wider than r²SCAN's, as it was by 1.5 to 2 eV in our tests of three dioxides.", "The ground state's two gaps alone don't show whether spin–orbit coupling has inverted the bands.", "r²SCAN+rVV10 can choose the wrong magnetic order, or give one to a crystal that really has none."], "caution": "Some of these results are doubtful; see the notes after them.", "values": {"refractive_index_at_589_nm": null, "onset_of_direct_absorption_at_1_per_μm_eV": null}, "structure": {"cell": {"a": 7.449, "b": 12.718, "c": 6.976, "beta": 91.75}, "sites": [["Cs", "2a", 0, 0, 0], ["Pu", "4h", 0, 0.3332, 0.5], ["Cl", "4i", 0.3523, 0, 0.6975], ["Cl", "8j", 0.1947, 0.1998, 0.265]], "relaxed_in": "r²SCAN+rVV10", "starting_structure": "a calculated one from the Alexandria database"}, "ground_state": {"method": "r²SCAN+rVV10", "program": "dft", "energy_above_hull_meV_per_atom": 60, "magnetic_order": "ferromagnetic", "kind_of_order_is_decided_in_this_method": false}, "notes_on_the_results": {"notes": ["The unshifted direct gap is under 0.15 eV. The dipoles grow as one over that gap, and a shift doesn't shrink them, so the absorption near the edge can be far too high. So none of the figures in these notes is given as a value.", "Optical spectrum by independent particles, in the DFT code with r²SCAN+rVV10, without excitons, local fields, phonons or spin–orbit coupling. Every transition is moved up by 0.47 eV, which makes the least direct gap 0.61 eV, as in HSE06. That is also its band gap, to within 0.02 eV.", "The transition across r²SCAN+rVV10's least direct gap, at the zone-boundary point k = (0, 1, 0), is weak: its Kane energy 2|p|²/m is 0.05 eV, as a mean over polarisations. No transition at that point up to 3.0 eV higher has a mean Kane energy of 1 eV. But absorption is strong just above that gap, from transitions at other k-points, so this one doesn't describe the edge, which is given no Kane energy.", "Averaged over polarisations, absorption reaches 1 per μm (10⁴ cm⁻¹) at 0.61 eV, which is 0.01 eV above the band gap of 0.60 eV, and 10 per μm at 0.61 eV. At 589 nm (2.10 eV) it is 1.2 per μm.", "Some polarisation reaches 1 per μm at 0.61 eV, and each has done so by 2.38 eV. But they don't all reach it at once until 2.57 eV, so no spread is given.", "Up to 8 eV, the mean ε₂, smoothed by 0.1 eV, has peaks of 11 at 0.7 eV, 0.33 at 1.5 eV, 1.6 at 3.3 eV and 0.52 at 5.7 eV.", "With the ions held, the mean permittivity is 6.15 in the static limit, for a long-wave index of 2.48 and a birefringence of 1.684. At 589 nm the mean refractive index is 1.79 (1.53 along b, 1.80 at 14° from c and 2.02 at 16° from a), with a birefringence of 0.490. That photon's energy lies above the direct gap, so the index there is the real part of a complex one, and can change fast with the wavelength. The mean index rises by 0.2316 from 656 to 486 nm, for an Abbe number of 3.4, which doesn't count, since the crystal absorbs at or near those wavelengths.", "Sunlight (AM1.5G) offers 62.4 mA/cm² above the band gap of 0.60 eV, of which a film 500 nm thick on a mirror, with no reflection at its front, absorbs 42.3. With only the radiative loss of a perfect absorber with that gap, the film's efficiency would be 12.4%.", "The shift exceeds the gap that it corrects, so the strength of the absorption near the edge is uncertain. In a magnet one shift for all transitions is crude, and those within an ion's own shell, which colour many such crystals, are missing. With Pu, spin–orbit coupling could lower the edge by anything from almost nothing to about 1.2 eV, and no value from this spectrum is corrected for that. If p, d or f levels of Pu form a band edge, spin–orbit coupling mixes them, which can brighten a weak or forbidden transition, though not one that parity forbids, and can shrink the spread between polarisations. r²SCAN+rVV10 misplaces the f levels of Pu, so the transitions from or to them are unreliable.", "The remaining notes are on the crystal's structure and ground state.", "The crystal's relaxation began in space group P-31m with 9 atoms in the primitive cell, and didn't keep that symmetry.", "The ground state's moments on plutonium are the spins alone, without the orbital moments that spin–orbit coupling brings. The real moments on plutonium, and their order, may be quite different, or they may vanish.", "The magnetic order is undecided, since the lowest states are too close to rank with confidence."], "on_the_method": {"known_error": "Our tests don't cover a spectrum that fails its checks."}}, "run_times": {"this_property": ["HSE06 single point with band energies, 3 runs (9 atoms, 3×3×3 k-mesh, bands at 5 k-points, spin-polarised): 5.9 to 23 min each on 16 vCPUs (Intel Xeon), summing to 36 min.", "PBEsol+U single point, 2 runs (9 atoms, 8 k-points, spin-polarised): 13 to 25 s each on 4 vCPUs (Intel Xeon).", "PBEsol+U search for the lowest filling of the orbitals (9 atoms, 8 k-points, spin-polarised, light settings): 90 s on 4 vCPUs (Intel Xeon).", "r²SCAN+rVV10 single point with independent-particle optics, 2 runs (9 atoms, 120 k-points, spin-polarised): 2.9 min (1 k-point for the optics, 37 empty bands) and 6.8 min (81 empty bands, k·p interpolation between the k-points) on 16 vCPUs.", "Together these used 12 vCPU-hours."]}}